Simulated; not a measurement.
{"formula": "C6H12CaO12S2", "space_group": "P-1", "property": "refractive index and optical absorption", "method": {"name": "r²SCAN+rVV10 by independent particles, moved to HSE06's gap, without excitons, local fields, phonons or spin–orbit coupling", "program": "dft", "known_error": "In our tests on 54 crystals with direct gaps over 1.2 eV, it missed the refractive index measured below the gap by 3% on average, while Abbe numbers were about a quarter too high, and absorption near the edge was often only half the measured."}, "notes": ["Local fields would lower the index and the absorption most for light polarised perpendicular to its layers. In our tests on four layered semiconductors, that index less the one within the layers was 0.2 to 0.6 too high, so a large birefringence may be half the real one, and a small one many times too small or of the wrong sign.", "The remaining notes are on the crystal's structure and ground state.", "The gap in r²SCAN+rVV10 is typically 20 to 30% too narrow, by our tests."], "caution": "The crystal's structure or ground state is in some doubt; see the notes after the results.", "values": {"refractive_index_at_long_wavelengths": 1.63, "electronic_permittivity": 2.66, "refractive_index_at_589_nm": 1.66, "refractive_index_at_589_nm_by_polarisation": {"at 8° from a": 1.52, "at 18° from b": 1.69, "at 23° from c": 1.76}, "birefringence_at_long_wavelengths": 0.215, "birefringence_at_589_nm": 0.246, "abbe_number": 31, "onset_of_direct_absorption_at_1_per_μm_eV": 5.15, "onset_above_band_gap_eV": 0.04, "onset_of_direct_absorption_at_10_per_μm_eV": 5.15, "direct_absorption_at_589_nm_per_μm": 0, "efficiency_of_an_ideal_solar_cell_0.5_μm_thick_by_direct_absorption_percent": 0.0}, "structure": {"cell": {"a": 8.168, "b": 8.585, "c": 10.957, "alpha": 84.34, "beta": 62.83, "gamma": 87.56}, "sites": [["Ca", "2i", 0.2397, -0.0282, -0.01], ["H", "2i", 0.0872, 0.2673, 0.928], ["H", "2i", 0.0694, 0.5408, 0.3822], ["H", "2i", 0.0975, 0.1604, 0.8178], ["H", "2i", 0.1468, 0.5375, -0.12], ["H", "2i", 0.0657, 0.5305, 0.661], ["H", "2i", 0.1287, 0.2843, 0.6158], ["H", "2i", 0.3141, 0.4347, 0.8581], ["H", "2i", 0.2807, 0.2682, 0.3772], ["H", "2i", 0.2434, 0.4095, 0.0818], ["H", "2i", 0.2713, 0.694, 0.4874], ["H", "2i", 0.3355, 0.4647, 0.1695], ["H", "2i", 0.3655, 0.2095, 0.1521], ["C", "2i", 0.2148, 0.0812, 0.5376], ["C", "2i", 0.215, 0.918, 0.5688], ["C", "2i", 0.2747, 0.1425, 0.4013], ["C", "2i", 0.2717, 0.8194, 0.4643], ["C", "2i", 0.335, 0.0432, 0.2962], ["C", "2i", 0.329, 0.8805, 0.3293], ["O", "2i", -0.0534, 0.8376, 0.0828], ["O", "2i", 0.047, 0.1011, 0.1825], ["O", "2i", 0.0571, 0.4557, 0.6022], ["O", "2i", 0.1608, 0.1747, 0.64], ["O", "2i", 0.1868, 0.4501, 0.9238], ["O", "2i", 0.1405, 0.6671, 0.737], ["O", "2i", 0.2667, 0.8875, 0.7875], ["O", "2i", 0.2848, 0.3751, 0.1502], ["O", "2i", 0.412, 0.196, 0.9014], ["O", "2i", 0.2749, 0.7735, 0.1356], ["O", "2i", 0.4062, 0.097, 0.1619], ["O", "2i", 0.3968, 0.596, 0.2603], ["S", "2i", 0.138, 0.8372, 0.7396], ["S", "2i", 0.4006, 0.7555, 0.198]], "relaxed_in": "r²SCAN+rVV10", "starting_structure": "a measured one from the Crystallography Open Database"}, "ground_state": {"method": "r²SCAN+rVV10", "program": "dft", "energy_above_hull_meV_per_atom": 119, "magnetic_order": "none"}, "notes_on_the_results": {"notes": ["Every transition is moved up by 0.88 eV, which makes the least direct gap 5.15 eV, as in HSE06. The band gap in HSE06 is 5.11 eV, and without phonons nothing is absorbed between the two.", "The transition across r²SCAN+rVV10's least direct gap, at Γ, is allowed: its Kane energy 2|p|²/m is 1.25 eV, as a mean over polarisations.", "Some polarisation reaches 1 per μm at 5.15 eV, and at 5.79 eV all of them do, a spread of 0.64 eV. The first polarisation lies at 19° from c and the last at 6° from a, 86° apart.", "Up to 12 eV, the mean ε₂, smoothed by 0.1 eV, has peaks of 4.6 at 5.4 eV, 3.9 at 5.8 eV and 0.99 at 8.4 eV.", "The onsets share the error of HSE06's gap. In our tests on crystals other than halides to which it gave 4 to 6 eV, HSE06 missed 14 measured band gaps by 0.4 eV on average, nearly always too narrow, and 28 edges of absorption by as much, either way.", "The remaining notes are on the crystal's structure and ground state.", "The crystal's relaxation moved far from the starting structure.", "Started from a learned potential's guess instead, DFT relaxes the crystal into another form, with space group P-1 and 10.09 Å³ per atom, which is 4 meV per atom lower."]}, "run_times": {"this_property": ["HSE06 single point with band energies (66 atoms, 12 k-points, bands at 6 k-points): 38 s on 32 vCPUs (AMD EPYC).", "r²SCAN+rVV10 single point with independent-particle optics (66 atoms, 32 k-points, 16-point k-mesh for the optics, 302 bands, k·p interpolation between the k-points): 80 s on 16 vCPUs (AMD EPYC).", "r²SCAN+rVV10 single point with independent-particle optics (66 atoms, 32 k-points, 1 k-point for the optics, 111 empty bands): 47 s on 16 vCPUs (AMD EPYC).", "Together these used 54 vCPU-minutes."]}}